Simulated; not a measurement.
{"formula": "Cs7Fe4F15", "space_group": "P2_1/c", "property": "orbital make-up of the electronic states", "method": {"name": "r²SCAN+U (U = 2.5 eV on Fe), with Löwdin's projections of the states", "program": "our DFT code", "known_error": "In our tests on eleven compounds of Cr to Ni, VASP's U, which acts on other orbitals than our DFT code's, gave the d states 1 to 9 points more of the valence edge, in one made the lowest empty state another band's, and moved the d states' centre up by up to 0.4 eV and the anion's p down by up to 0.6 in the five where those were compared, while another choice of orbitals often changes a share by 10 to 60% of itself."}, "notes": ["Our DFT code projects the states on free atoms' orbitals, made orthogonal by Löwdin's method, and our own script averages over energy, so counts and shares are approximate.", "A shell's centre is the mean energy of the middle 80% of its filled states, over all its element's atoms, and its marks are the means around their 10% and 90% points. Its count includes its share of the bonds, so a formally empty shell has one too.", "What a shell has below the lowest energy that is counted, as in the 2s bands of N, O and F, is left out, so its count can be short.", "Energies are from the valence-band top, and states are counted down to −12 eV, or −17 for Cs 5p. A shell may have gaps between its marks, so its centre is a mean and needn't be a level. Weight in a distant band can pull a mark far out, and the centre too.", "The U lowers the filled states of the shell that it acts on and raises the empty ones, so these figures depend on its size.", "The shares of the highest filled and the lowest empty state are means over any states that are degenerate with them. Those within 0.3 eV can differ, since a flatter band nearby can outweigh that state.", "The empty d shell of Cs isn't projected on, so the other atoms' shares take in part of that weight.", "These states are calculated without spin–orbit coupling, which would split Cs 5p.", "The remaining notes are on the crystal's structure and ground state.", "In our tests on five chlorides and bromides, the gap in r²SCAN with a U was up to 1.5 eV too narrow. We have tested no fluoride, whose gap may be several eV too narrow.", "r²SCAN+U can choose the wrong magnetic order, or give one to a crystal that really has none."], "caution": "Some of these results are doubtful; see the notes after them.", "values": {"filled_shells": {"Cs 5p": {"electrons_per_atom": 6.0, "centre_eV": -8.34, "lower_mark_eV": -8.8, "upper_mark_eV": -7.1}, "Fe 3d": {"electrons_per_atom": 6.2, "centre_eV": -3.41, "lower_mark_eV": -6.3, "upper_mark_eV": -0.4}, "F 2p": {"electrons_per_atom": 5.8, "centre_eV": -4.7, "lower_mark_eV": -6.4, "upper_mark_eV": -3.4}}, "shares_within_0.3_eV_of_the_valence_band_top_percent": {"Fe 3d": 92, "F 2p": 8, "the rest": 1}, "shares_within_0.3_eV_of_the_conduction_band_bottom_percent": {"Fe 3d": 23, "F 2p": 2, "the rest": 75}, "shares_of_the_highest_filled_state_percent": {"Fe 3d": 92, "F 2p": 7}, "shares_of_the_lowest_empty_state_percent": {"Fe 3d": 2, "the rest": 98}}, "structure": {"cell": {"a": 7.822, "b": 11.065, "c": 11.89, "beta": 92.39}, "sites": [["Cs", "2a", 0, 0, 0], ["Cs", "4e", 0.1582, 0.1511, 0.3039], ["Cs", "4e", 0.3281, 0.0021, 0.6686], ["Cs", "4e", 0.4996, 0.1805, 0.0275], ["Fe", "4e", 0.0771, 0.6647, 0.929], ["Fe", "4e", 0.2634, 0.672, 0.7271], ["F", "2c", 0, 0, 0.5], ["F", "4e", 0.0248, 0.6031, 0.7546], ["F", "4e", 0.1499, 0.2366, 0.5598], ["F", "4e", 0.1706, 0.7362, 0.0825], ["F", "4e", 0.1739, 0.6834, 0.3351], ["F", "4e", 0.3105, 0.591, 0.8972], ["F", "4e", 0.3365, 0.5204, 0.6408], ["F", "4e", 0.4933, 0.7439, 0.726]], "relaxed_in": "r²SCAN+U (U = 2.5 eV on Fe)", "starting_structure": "a measured one from the Crystallography Open Database"}, "ground_state": {"method": "r²SCAN+U", "program": "our DFT code", "energy_above_hull_meV_per_atom": 9, "magnetic_order": "antiferromagnetic"}, "notes_on_the_results": {"notes": ["The highest energy at which Cs 5p holds most of the states is −7.83 eV, and the next band begins 1.05 eV above that.", "The rest of the states lies in shells that aren't named, such as most elements' outer s, or in no orbital, as between the atoms. At the conduction-band bottom it is so large that the named shells are a poor description. Most metals' empty p shells aren't projected on, so their neighbours' counts and shares take in part of that weight.", "The remaining notes are on the crystal's structure and ground state.", "The electrons with a U may settle in several states, and this is the lowest that a search found in this cell."]}, "run_times": {"this_property": ["Our DFT code, r²SCAN+U single point with density of states (52 atoms, 36 k-points, 175-point k-mesh for the density of states, spin-polarised): 35 min on 16 vCPUs (Intel Xeon)."]}}